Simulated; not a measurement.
{"formula": "OsSbSe", "space_group": "P2_1/c", "property": "point defect", "of": {"defect": "Sb vacancy"}, "method": {"name": "DD-RSH-CAM supercell at one k-point, with the atoms held where r²SCAN left them after a search in PBEsol, and corrected for its size", "program": "VASP 6.6.1, with our DFT code for the band gap and the permittivities, and pydefect 0.10.1 for the correction"}, "notes": ["Charges from +3 to −3 were calculated, in a supercell of 48 atoms whose images lie 9.5 Å apart. There, at one mean-value k-point, away from Γ, VASP relaxed 22 defect structures with PBEsol, and then, with r²SCAN, the best at each charge that the defect held. A relaxation stops, often at its first step in the second functional, once it is predicted to gain under 4 meV more in the first or 8 meV in the second, and that gain is counted. One that runs out of steps may have up to 50 meV left. The size correction (after Kumagai and Oba) uses a static permittivity of 24 to 26 by axis.", "The remaining notes are on the crystal's structure and ground state.", "The gap in r²SCAN is typically 20 to 30% too narrow, by our tests.", "With spin–orbit coupling a gap in r²SCAN is usually too narrow, so it needn't be nearer the real one than the gap without."], "caution": "Some of these results are doubtful; see the notes after them.", "structure": {"cell": {"a": 6.414, "b": 6.338, "c": 6.454, "beta": 112.8}, "sites": [["Os", "4e", 0.2131, 0.0053, 0.2001], ["Sb", "4e", 0.3553, 0.635, 0.121], ["Se", "4e", 0.1502, 0.1331, 0.8175]], "relaxed_in": "r²SCAN", "starting_structure": "a calculated one from the Materials Project"}, "values": {"host_band_gap_eV": 1.62, "stable_charges": null, "transition_levels": [{"charges": "+1/0", "above_valence_band_eV": null, "below_conduction_band_eV": null}, {"charges": "0/-1", "above_valence_band_eV": 0.67, "below_conduction_band_eV": 0.95}, {"charges": "-1/-2", "above_valence_band_eV": 1.02, "below_conduction_band_eV": 0.61}, {"charges": "-2/-3", "above_valence_band_eV": 1.34, "below_conduction_band_eV": 0.29}]}, "ground_state": {"method": "r²SCAN", "program": "our DFT code", "energy_above_hull_meV_per_atom": 0, "magnetic_order": "none"}, "notes_on_the_results": {"notes": ["VASP then ran DD-RSH-CAM on seven of the defect's structures and on the perfect cell, with the atoms held. Those are the states that were stable in r²SCAN or might become so, and the hybrid hasn't tested any other charge. The valence-band top is the perfect cell's highest level, moved by r²SCAN's step from its k-point to the true top, and the gap of 1.6 eV is DD-RSH-CAM's by our DFT code. These values leave out spin–orbit coupling, which narrows the ground state's gap by 0.12 eV. DD-RSH-CAM's share of exact exchange falls from 100% at short range to 6% at long range, which is the inverse of the crystal's electronic permittivity, and is half way between at 0.3 Å. Where a band edge is made of d levels whose shell isn't full, DD-RSH-CAM's gap can be far too wide: by 1 to 3 eV in the monoxides from MnO to NiO (Liu et al., 2020, J. Phys.: Condens. Matter 32, 015502). In our tests it is 0.7 eV too wide in TiO₂, whose shell is empty, and in LiCoO₂, whose cobalt has no moment, it is 6.5 eV where HSE06 gives 4.2.", "The study in r²SCAN has these doubts. The energy at a charge of +2 turns on whether one of its orbitals shifts with a band edge from r²SCAN to HSE06, so neither that nor its levels are settled. The closed shell at a charge of +1 came out unstable beside a stable open one, from whose structure it wasn't started. So a lower form or spin of it may have been missed, and its energy and levels aren't settled. Whether a charge more positive than +1 is stable isn't known, since that turns on an energy that this method can't give. The hybrid ran only on its structures, so a level beside a charge of +1 isn't settled here either.", "A carrier is widely spread in the hybrid. In so small a cell its exchange with itself and the size correction then make its level too deep, so that isn't settled.", "A charge of +2 or +3 isn't counted, since its last carriers are probably the band's own, which only so small a cell holds near the defect.", "As the Fermi level rises through the gap, the defect's charge seems to go from +3 to +2, then +1, then 0, then −1, then −2, then −3. (+3/+2) isn't settled, and came out 0.01 eV above the valence-band top and 1.61 eV below the conduction-band bottom. (+2/+1) isn't settled, and came out 0.07 eV above the valence-band top and 1.56 eV below the conduction-band bottom. (+1/0) isn't settled, and came out 0.35 eV above the valence-band top and 1.28 eV below the conduction-band bottom. (0/−1) lies 0.67 eV above the valence-band top and 0.95 eV below the conduction-band bottom. (−1/−2) lies 1.02 eV above the valence-band top and 0.61 eV below the conduction-band bottom. (−2/−3) lies 1.34 eV above the valence-band top and 0.29 eV below the conduction-band bottom.", "Counting from the valence-band top, the study from r²SCAN's energies, in HSE06's gap of 1.8 eV, has (+2/0) at 0.36 eV; (0/−1) at 0.38 eV; (−1/−2) at 1.18 eV; (−2/−3) at 1.46 eV. That puts (+2/0) 1.43 eV, (0/−1) 1.41 eV, (−1/−2) 0.61 eV and (−2/−3) 0.33 eV below HSE06's conduction-band bottom. Not all of that study's levels are settled.", "At a charge of +1, its 3 nearest Os (at first 2.64 to 2.68 Å away) move about 0.1 Å outwards, and its nearest Se (at first 2.74 Å away) moves about 0.1 Å inwards. At a charge of 0, with one unpaired electron and 62% of the atoms' spin on two Os, its 3 nearest Os (at first 2.64 to 2.68 Å away) move about 0.1 Å outwards, and its nearest Se (at first 2.74 Å away) moves about 0.15 Å inwards. At a charge of +2, with one unpaired electron and 68% of the atoms' spin on three Os, its 3 nearest Os (at first 2.64 to 2.68 Å away) move about 0.1 Å outwards, and its nearest Se (at first 2.74 Å away) moves about 0.2 Å outwards. At a charge of −1, its 3 nearest Os (at first 2.64 to 2.68 Å away) move about 0.1 Å outwards, and its nearest Se (at first 2.74 Å away) moves about 0.15 Å inwards. At a charge of +3, its 3 nearest Os (at first 2.64 to 2.68 Å away) move about 0.1 Å outwards, and its nearest Se (at first 2.74 Å away) moves about 0.25 Å outwards.", "At a charge of +3, +2 and +1 a carrier has a wide orbital, which in so small a cell gains up to 0.12 eV too much by exchange with itself, so it may be bound that much less.", "This method has missed carriers that trap themselves on low-spin Co in its oxides, so it may miss one on Os here, and a level near a band edge may in truth be deeper. That near the valence-band top, and at so high a charge, (+3/+2) and (+2/+1) may not lie in the gap at all, given the error of the correction for the cell's size. That near the conduction-band bottom, and at so high a charge, (−2/−3) may not lie in the gap at all, given the error of the correction for the cell's size."], "on_the_method": {"known_error": "This sort of defect wasn't checked systematically, but donors' levels deeper than 0.1 eV were 0.4 eV from measured ones on average, and anion vacancies' 0.2 eV."}}, "run_times": {"this_property": ["Our DFT code, r²SCAN DFPT permittivity and Born charges with their ground state (12 atoms, 96 k-points, further k-points of its own for the field's response): 62 s on 16 vCPUs (AMD EPYC).", "Our DFT code, RPA@r²SCAN dielectric matrix at one q-point with its ground state (12 atoms, 4 k-points, 1,009 empty bands, 150 eV screening cutoff): 23 s on 16 vCPUs (AMD EPYC).", "Our DFT code, DD-RSH-CAM single point (12 atoms, 72 k-points): 3.2 min on 16 vCPUs (Intel Xeon).", "Our DFT code, DD-RSH-CAM's screened stand-in single point with band energies (12 atoms, 72 k-points, bands at 7 k-points): 7.2 min on 16 vCPUs (Intel Xeon).", "Our DFT code, r²SCAN single point (12 atoms, 40 k-points): 10 s on 4 vCPUs (Intel Xeon).", "Our DFT code, HSE06 single point with band energies (12 atoms, 72 k-points, bands at 7 k-points): 4.8 min on 16 vCPUs (Intel Xeon).", "Our DFT code, r²SCAN single point with band energies (12 atoms, 80 k-points, bands at 4 k-points): 17 s on 4 vCPUs (Intel Xeon).", "Our DFT code, r²SCAN DFPT Γ-point phonons, permittivity and Born charges with their ground state (12 atoms, 96 k-points, further k-points of its own for the field's response): 1.8 min on 16 vCPUs (Intel Xeon).", "pydefect, finite-size charge corrections, 32 runs: 1 to 3 s each on 4 vCPUs, summing to 62 s.", "Its runs, timed or not, include those on the perfect crystal, and the semilocal search for the defect's structures."]}}